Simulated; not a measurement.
{"formula": "Zr5CS5", "space_group": "C2/m", "property": "band gap", "method": {"name": "HSE06, without phonons or spin–orbit coupling", "program": "dft", "known_error": "In our tests HSE06 closed several narrow gaps, of up to 0.3 eV, and an optical one of 0.75 eV. A zero can also be false where the real crystal has a lower symmetry."}, "notes": ["The calculation keeps the crystal's symmetry, so it could miss a gap that needs orbitals or charges to order, or atoms to pair."], "values": {"band_gap_eV": 0.0}, "structure": {"cell": {"a": 11.489, "b": 5.108, "c": 7.27, "beta": 108.61}, "sites": [["Zr", "2a", 0, 0, 0], ["Zr", "4i", 0.3509, 0, 0.1434], ["Zr", "4i", 0.3571, 0, 0.7073], ["C", "2b", 0, 0.5, 0], ["S", "2d", 0, 0.5, 0.5], ["S", "4i", 0.1631, 0, 0.8196], ["S", "4i", 0.1749, 0, 0.3343]], "relaxed_in": "r²SCAN", "starting_structure": "a calculated one from the Alexandria database"}, "ground_state": {"method": "r²SCAN", "program": "dft", "energy_above_hull_meV_per_atom": 62, "band_gap_eV": 0.0, "magnetic_order": "none"}, "run_times": {"this_property": ["HSE06 single point with band energies (11 atoms, 72 k-points, bands at 6 k-points): 22 s on 16 vCPUs (AMD EPYC)."]}}